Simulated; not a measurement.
{"material": "amorphous In₅₀Hf₂₈Ga₂₂ oxide", "family": "amorphous oxide semiconductors", "design": {"base": "In", "second": "Hf", "second_percent": 28, "third": "Ga", "third_percent": 22, "fourth": null, "fourth_percent": 0}, "nominal_atomic_percent": {"Ga": 8.33, "Hf": 10.61, "In": 18.94, "O": 62.12}, "method": "One cell of this glass, which learned potentials quenched from the melt and DFT then relaxed. One cell's values scatter about the glass's. Springs kept the hot anions from pairing. So fast a quench leaves more disorder than a real glass has, and the composition may really crystallise or unmix. VASP then calculated the cells in r²SCAN+rVV10 at one k-point, without spin. A cell counts as relaxed if no force is over 0.15 eV/Å. A learned potential proposes how the ions follow a strain or a field, and directions in which it slides are pinned. That can leave one cell's modulus a fifth too high. The moduli are Voigt's averages, an upper bound. Neighbours are counted within 1.32 times the cation's usual distance to its three nearest anions, and their means are over the cations. The mean bond length averages each kind of bond's median. The formation energy is from the elements' crystals and molecules, whose runs had their own cutoff and k-meshes, with no correction. The electrons' responses are plain r²SCAN's. The spectrum is of independent electrons on a finer mesh, with the empty bands raised by HSE06's shift. Tauc's line is fitted where α is 30,000 to 200,000 per cm, and no gap is given where it ends well below the cells' lowest transitions. The index is at 633 nm, from ε∞ in a finite field, with that spectrum's dispersion.", "check_against_measurements": {"summary": "Against measurements on dense films and bulk glasses of oxides and oxynitrides, this method's mean error, and its root-mean-square error in a change, were: density 1% low and 5% (45 cases); Young's modulus 18% low and 21% (29 cases); index 1% high and 3% (34 cases); dielectric constant κ 3% low and 37% (76 cases); Tauc gap 13% low and 23% (31 cases, and 1 with no value). Over amorphous materials of all sorts, they were 1% high and 2% for 50 bond lengths, and 1% high and 13% for 53 coordination numbers. No formation energy or thermal conductivity was compared.", "properties": {"density": {"bar": "met", "least_change_taken_as_resolved": "12%"}, "Young's modulus": {"bar": "missed, with an error in a change of 21% (23% among films), against a bar of 11% and 64% for predicting no change", "least_change_taken_as_resolved": "26%"}, "refractive index": {"bar": "missed, with an error in a change of 4.1% among films, against a bar of 3.5% and 19% for predicting no change", "least_change_taken_as_resolved": "7%"}, "dielectric constant κ": {"bar": "missed, with an error in a change of 37% (45% among films), against a bar of 15% and 90% for predicting no change", "least_change_taken_as_resolved": "57%"}, "mean bond length": {"bar": "missed, with an error in a change of 2.7% among films, against a bar of 2% and 22% for predicting no change", "least_change_taken_as_resolved": "4%"}, "mean coordination number": {"bar": "missed, with an error in a change of 13% (15% among films), against a bar of 10% and 69% for predicting no change", "least_change_taken_as_resolved": "17%"}}}, "atoms_in_the_cell": {"Ga": 8, "Hf": 11, "In": 20, "O": 64}, "density_g_per_cm3": 7.405, "youngs_modulus_gpa": 114.768, "mean_coordination": 5.615, "mean_bond_length_angstrom": 2.098, "formation_energy_ev_per_atom": -2.433, "bulk_modulus_gpa": 116.48, "shear_modulus_gpa": 42.959, "failures": [], "structure_from_the_learned_potential": {"cubic_cell_side_angstrom": 10.963, "positions_angstrom": {"Ga": [[5.794, 0.515, 7.654], [8.889, 0.1, 9.118], [4.97, 1.982, 2.144], [9.342, 5.285, 1.421], [3.207, 9.162, 8.109], [3.524, 10.145, 3.012], [1.778, 2.278, 1.476], [3.068, 1.101, 5.554]], "Hf": [[0.718, 0.272, 3.383], [7.013, 1.99, 10.558], [1.841, 4.057, 3.967], [10.417, 5.254, 7.355], [4.843, 4.108, 9.087], [4.884, 4.279, 5.08], [6.444, 4.631, 1.772], [7.776, 6.145, 9.325], [1.613, 4.762, 0.054], [7.623, 3.132, 7.352], [10.196, 3.01, 9.87]], "In": [[0.613, 7.797, 8.949], [7.556, 6.657, 5.12], [0.376, 8.504, 5.748], [8.072, 9.071, 6.927], [8.873, 1.889, 2.303], [0.722, 7.086, 2.505], [8.807, 9.392, 3.671], [6.289, 9.614, 10.303], [5.907, 7.766, 2.19], [3.699, 0.981, 10.043], [6.259, 0.156, 4.696], [3.524, 7.401, 4.833], [2.233, 3.504, 7.295], [9.777, 3.989, 4.534], [9.324, 0.945, 5.658], [0.671, 10.58, 0.312], [5.205, 6.663, 7.423], [0.815, 0.253, 8.093], [3.886, 6.995, 10.82], [9.045, 8.724, 0.645]], "O": [[8.973, 5.334, 5.878], [7.103, 10.257, 8.392], [7.676, 7.99, 10.183], [7.538, 9.003, 2.083], [6.001, 2.202, 8.533], [8.891, 2.566, 0.353], [7.017, 6.167, 3.138], [9.725, 6.717, 8.728], [10.587, 0.92, 9.62], [3.518, 1.792, 1.029], [2.057, 10.355, 1.962], [3.462, 2.618, 8.791], [9.014, 4.332, 8.67], [8.421, 1.925, 8.942], [4.881, 8.715, 0.555], [0.142, 1.205, 1.58], [9.462, 2.848, 6.448], [5.458, 6.284, 5.349], [1.436, 9.382, 7.401], [6.768, 2.254, 1.708], [0.67, 6.85, 7.025], [3.947, 8.156, 6.724], [1.795, 6.709, 0.782], [10.256, 1.981, 3.95], [2.451, 10.679, 4.51], [5.482, 6.416, 9.444], [10.65, 9.069, 10.288], [3.213, 5.431, 4.275], [2.081, 10.729, 9.741], [4.719, 0.495, 6.112], [7.8, 5.409, 0.332], [4.408, 8.601, 3.416], [0.823, 4.262, 5.797], [5.829, 3.644, 10.823], [3.285, 5.054, 10.008], [9.305, 8.051, 5.269], [1.67, 1.478, 6.736], [10.424, 9.699, 2.29], [4.499, 10.386, 8.637], [1.861, 2.044, 3.386], [7.029, 9.205, 5.09], [6.636, 4.722, 8.18], [4.08, 4.742, 7.154], [4.879, 0.456, 3.164], [9.656, 10.449, 7.484], [0.699, 4.195, 8.616], [10.526, 4.746, 0.126], [0.203, 5.135, 3.355], [1.576, 7.947, 4.159], [3.318, 2.954, 5.325], [6.589, 3.568, 5.664], [10.622, 10.391, 4.936], [8.188, 10.747, 10.803], [8.137, 0.488, 3.768], [7.295, 7.203, 7.335], [8.615, 4.072, 2.683], [2.125, 4.118, 1.856], [5.104, 3.616, 3.109], [9.759, 7.037, 1.792], [5.056, 5.998, 1.375], [7.301, 1.032, 6.408], [1.202, 2.758, 10.699], [2.677, 7.865, 9.307], [5.613, 0.6, 10.799]]}}, "structure_relaxed_by_dft": {"cubic_cell_side_angstrom": 10.942, "positions_angstrom": {"Ga": [[5.788, 0.525, 7.635], [8.872, 0.099, 9.108], [4.964, 1.965, 2.119], [9.326, 5.268, 1.425], [3.183, 9.167, 8.109], [3.516, 10.11, 2.978], [1.766, 2.271, 1.489], [3.05, 1.111, 5.493]], "Hf": [[0.708, 0.242, 3.385], [7.017, 1.961, 10.545], [1.839, 4.053, 3.95], [10.412, 5.242, 7.329], [4.848, 4.1, 9.077], [4.883, 4.292, 5.055], [6.44, 4.598, 1.761], [7.762, 6.14, 9.307], [1.605, 4.749, 0.032], [7.625, 3.14, 7.325], [10.18, 3.008, 9.836]], "In": [[0.616, 7.777, 8.951], [7.539, 6.619, 5.119], [0.375, 8.474, 5.741], [8.071, 9.024, 6.947], [8.874, 1.855, 2.291], [0.712, 7.083, 2.491], [8.772, 9.361, 3.683], [6.254, 9.595, 10.288], [5.892, 7.736, 2.187], [3.682, 0.982, 10.013], [6.24, 0.164, 4.689], [3.509, 7.402, 4.831], [2.242, 3.508, 7.278], [9.757, 3.969, 4.526], [9.304, 0.933, 5.657], [0.68, 10.577, 0.281], [5.173, 6.672, 7.421], [0.795, 0.263, 8.04], [3.872, 6.972, 10.811], [9.022, 8.726, 0.657]], "O": [[8.939, 5.293, 5.891], [7.109, 10.248, 8.39], [7.661, 7.996, 10.163], [7.508, 8.992, 2.087], [6.008, 2.204, 8.53], [8.885, 2.577, 0.353], [7.002, 6.139, 3.137], [9.708, 6.723, 8.699], [10.576, 0.922, 9.602], [3.5, 1.781, 1.02], [2.04, 10.32, 1.931], [3.468, 2.612, 8.756], [9.005, 4.339, 8.641], [8.427, 1.935, 8.917], [4.853, 8.7, 0.567], [0.133, 1.194, 1.587], [9.477, 2.83, 6.455], [5.442, 6.289, 5.343], [1.418, 9.36, 7.385], [6.772, 2.239, 1.703], [0.688, 6.826, 7.012], [3.934, 8.174, 6.711], [1.775, 6.692, 0.758], [10.245, 1.959, 3.948], [2.436, 10.622, 4.494], [5.48, 6.403, 9.44], [10.608, 9.071, 10.259], [3.209, 5.431, 4.257], [2.084, 10.691, 9.672], [4.702, 0.518, 6.094], [7.783, 5.398, 0.326], [4.414, 8.582, 3.418], [0.814, 4.267, 5.782], [5.817, 3.628, 10.818], [3.283, 5.041, 9.973], [9.285, 8.003, 5.267], [1.663, 1.493, 6.699], [10.391, 9.68, 2.307], [4.513, 10.361, 8.628], [1.871, 2.019, 3.405], [7.021, 9.208, 5.119], [6.632, 4.712, 8.176], [4.091, 4.741, 7.134], [4.854, 0.459, 3.166], [9.645, 10.424, 7.47], [0.711, 4.204, 8.621], [10.506, 4.743, 0.112], [0.189, 5.126, 3.341], [1.567, 7.932, 4.141], [3.321, 2.973, 5.306], [6.601, 3.586, 5.631], [10.594, 10.354, 4.939], [8.155, 10.775, 10.811], [8.112, 0.484, 3.763], [7.272, 7.175, 7.339], [8.582, 4.048, 2.681], [2.107, 4.115, 1.853], [5.095, 3.6, 3.099], [9.729, 7.031, 1.784], [5.042, 5.97, 1.378], [7.285, 1.064, 6.403], [1.203, 2.738, 10.677], [2.677, 7.837, 9.29], [5.587, 0.6, 10.795]]}}, "run_times": ["melt and quench on the learned potential PET-MAD-S 1.6 (with VASP's single points, to correct its pressure), 6 runs (98 to 103 atoms): 2,809 to 4,683 s each on 16 vCPUs (AMD EPYC, Intel Xeon).", "r²SCAN+rVV10 relaxation in VASP, 6 runs (98 to 103 atoms): 767 to 9,042 s each on 16 vCPUs (AMD EPYC, Intel Xeon).", "r²SCAN response to a field in VASP, 4 runs (98 to 103 atoms): 1,336 to 3,110 s each on 16 vCPUs (AMD EPYC, Intel Xeon).", "r²SCAN+rVV10 force constants in VASP, 4 runs (98 to 103 atoms): 1,822 to 1,967 s each on 16 vCPUs (AMD EPYC, Intel Xeon).", "r²SCAN+rVV10 elastic constants in VASP, 6 runs (98 to 103 atoms): 2,915 to 9,835 s each on 16 vCPUs (AMD EPYC).", "HSE06 levels in VASP, 4 runs (98 to 103 atoms): 222 to 348 s each on 16 vCPUs (AMD EPYC).", "r²SCAN optical spectrum in VASP, 4 runs (98 to 103 atoms): 1,993 to 2,462 s each on 16 vCPUs (AMD EPYC)."]}